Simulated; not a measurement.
{"formula": "RbMnO4", "space_group": "Pnma", "property": "elastic stiffness", "method": {"name": "r²SCAN, from the stresses under small strains with the atoms relaxed, at 0 K", "program": "dft", "known_error": "In our tests of r²SCAN on semiconductors and insulators without moments, the bulk modulus was typically 6% from the measured one (167 crystals), and the shear modulus 4%, mostly too high (57)."}, "notes": ["The remaining notes are on the crystal's structure and ground state.", "The gap in r²SCAN is typically 20 to 30% too narrow, by our tests."], "caution": "Some of these results are doubtful; see the notes after them.", "values": {"bulk_modulus_GPa": null, "shear_modulus_GPa": null, "young_modulus_GPa": null, "poisson_ratio": null, "elastically_stable": null, "elastic_constants_GPa": null, "density_g_per_cm3": 3.31}, "measured": ["Measured: density 3.23 g/cm³ (298 K).", "Measured: density 3.24 g/cm³.", "Measured: density 3.235 g/cm³ (283.55 K)."], "structure": {"cell": {"a": 9.574, "b": 5.62, "c": 7.626}, "sites": [["Rb", "4c", 0.1904, 0.25, 0.1513], ["Mn", "4c", 0.0467, 0.25, 0.7058], ["O", "4c", 0.1427, 0.25, 0.5354], ["O", "4c", 0.3855, 0.25, 0.8469], ["O", "8d", 0.0795, 0.0185, 0.8203]], "relaxed_in": "r²SCAN", "starting_structure": "a measured one from the Crystallography Open Database"}, "ground_state": {"method": "r²SCAN", "program": "dft", "energy_above_hull_meV_per_atom": 12, "magnetic_order": "none"}, "notes_on_the_results": {"notes": ["A strain of about 1% moves atoms by up to 0.16 Å, too far for the stresses to be taken as linear in it, so there are no reliable elastic constants. The crystal is very soft along that motion, or unstable. Atoms of the site O1, counting that element's sites in the structure's order, move furthest, one of them roughly along a, under the strain ε₁ = −1%, ε₄ = −1.5% (x along a and y in the plane of a and b).", "A linear fit to the stresses all the same gives, in GPa, C₁₁ = 30.9, C₁₂ = 18.3, C₁₃ = 15.1, C₂₂ = 25.6, C₂₃ = 6.1, C₃₃ = 40.5, C₄₄ = 1.7, C₅₅ = 9.8, C₆₆ = 8.4 (atoms relaxed under strains of about 1%, x along a and y in the plane of a and b). Hill's mean of those gives a bulk modulus of 19.0 GPa and a shear modulus of 6.2 GPa. These numbers may be far off, and don't count as results."]}, "run_times": {"this_property": ["r²SCAN relaxation in a fixed cell for the elastic constants, 6 runs (24 atoms, 54 k-points): from 20 s (5 steps) to 35 s (8 steps) on 16 vCPUs (AMD EPYC), summing to 2.7 min."]}}